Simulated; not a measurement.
{"material": "amorphous SiO₂/largely crystalline HfO₂ with an oxide layer of 75% Al and 25% Ba", "family": "dipole layers between amorphous silica and largely crystalline hafnia", "design": {"dopant": "Ba", "codopant": "Al", "share": 75}, "added_cations_1e14_per_cm2": {"Al": 5.44, "Ba": 1.81}, "method": "Learned potentials made this structure. NEP89 quenched the two films, and PET-MAD relaxed them, and then, with every mass set to 25 u, melted the middle of the stack at 5000 K, held it at 3200 K for 4.5 ps, cooled it to 1400 K in 9 ps and then to 100 K, and relaxed it. r²SCAN at 500 eV (PAW, Γ point, dipole correction) then relaxed it for up to 12 steps, towards 0.12 eV/Å. Atoms tagged 0 stayed where the potentials put them, and those tagged 2 moved as one body. The undoped stacks' and crystalline oxides' values were calculated beforehand in the DFT code, with the same PAW files. A threshold shift is the vacuum step of a blank, which is the same stack with a layer of HfO₂, less this stack's.", "check_against_measurements": "This method missed its check: for six elements, differences between mean shifts were 0.32 V off, where 0.25 was allowed and predicting no change gives 0.44. That supports a large change's direction, and not its size. The other quantities are unchecked. Measured with Al alone, in other stacks: +40 mV for each 10¹⁴/cm² (Suarez-Segovia et al., IEEE Electron Device Letters), and +0.12 V for 0.56 nm of its oxide (Zheng et al., IEEE Transactions on Electron Devices, 2022). No measured shift was compared for Ba.", "limits": "There is no silicon channel, gate metal or fixed charge, and the layer was put at the interface by hand. The potentials have no explicit long-range electrostatics. PET-MAD's energies favour large dipoles more than r²SCAN's do, so it probably exaggerates differences between layers. The slab's free faces can set its gap. The melt's height is fixed by an assumed volume for each oxide, which the added thickness mostly repeats.", "note": "This is one small glass. Its step scatters from glass to glass by 0.6 to 1.2 V, depending on the layer, so only the mean of many is a prediction. A state's shares are as the DFT code divides it among the atoms, and another division would give other shares.", "zero_of_the_shifts": "The blank only adds HfO₂ to HfO₂, which should shift nothing, yet its vacuum step lies 0.26 ± 0.05 V from that of the stack with no layer, for an unknown cause. So the zero of these shifts is unsure by about that much, and those from the blank were mostly more negative than the measured ones.", "threshold_shift_of_all_cells_V": {"mean": -0.43, "standard_error": 0.08, "cells": 127, "mean_from_the_stack_with_no_layer": -0.165}, "r2SCAN": {"vacuum_step_hafnia_less_silica_eV": -3.121, "slab_gap_eV": 2.741, "highest_filled_state_shares": {"Si": 0.04, "O": 0.94, "Hf": 0.0, "Al": 0.0, "Ba": 0.02}, "lowest_empty_state_shares": {"Si": 0.0, "O": 0.4, "Hf": 0.59, "Al": 0.0, "Ba": 0.0}, "threshold_shift_V": 1.717, "largest_force_left_eV_per_angstrom": 0.106, "dopants": {"Al": {"effective_coordination_number": 3.79, "oxygen_bond_angstrom": 1.757, "share_of_its_oxygens_on_Si": 0.42, "share_of_its_oxygens_on_Hf": 0.53}, "Ba": {"effective_coordination_number": 5.13, "oxygen_bond_angstrom": 2.718, "share_of_its_oxygens_on_Si": 0.58, "share_of_its_oxygens_on_Hf": 0.33}}, "Si_O_Si_bridges": 43, "oxygens_on_one_Si": 10, "O_O_bonds": 0}, "structure_from_the_learned_potentials": {"cell_angstrom": [10.5, 10.5, 29.0], "elements": "Si O Si O O Si Si O Si O O O O Si O Si O O O O Si O Si O O Si Si Si O O O O Si O O Si O O O Si O O O Si O Si O O O O O O O Si Si O O O O O O O Si Si Si O Si O O Si O O O Hf O O O Hf Hf O Hf O O O O O O O O O O Hf O O O Hf O O O Hf O O O O O Hf O O O Hf O Hf O Hf Hf O Hf O O O O O Hf Hf O Hf Hf O O O Hf O Hf Hf O O Hf O O O Hf O Hf Hf O Al O Al O O Al O Al O O O Ba Al O O Al O Ba", "tags": "0000110001101111111110100001111010101101010011010100110011100000000011001221112122121221222111111121221122212212212212111222111122122112212221111111111111111111111", "positions_angstrom": [[4.75, 7.036, 8.795], [2.42, 5.132, 6.049], [0.911, 1.338, 6.314], [9.968, 1.146, 5.545], [8.362, 0.925, 12.179], [7.342, 5.687, 9.457], [4.015, 5.354, 6.426], [6.361, 6.863, 9.005], [9.177, 10.267, 5.978], [9.991, 7.94, 9.587], [5.602, 0.837, 12.032], [8.077, 5.046, 8.147], [2.344, 3.6, 13.384], [4.213, 0.675, 11.184], [6.435, 4.637, 10.297], [0.835, 10.098, 14.049], [2.391, 4.246, 10.754], [10.236, 6.83, 12.081], [4.532, 0.838, 9.59], [1.973, 8.749, 9.826], [1.328, 4.644, 9.552], [4.184, 5.686, 8.035], [3.039, 8.31, 10.993], [8.884, 2.545, 8.26], [4.571, 6.675, 5.638], [6.017, 2.934, 6.402], [1.333, 4.062, 6.642], [6.994, 1.484, 11.54], [2.442, 7.56, 12.266], [6.682, 5.429, 12.949], [3.689, 9.704, 11.479], [9.097, 10.41, 7.618], [1.567, 4.392, 14.6], [2.568, 8.235, 5.658], [3.184, 1.843, 11.632], [8.727, 3.839, 7.286], [8.844, 9.013, 11.514], [7.037, 1.282, 9.917], [7.56, 3.459, 6.197], [9.318, 7.549, 10.981], [10.188, 4.301, 6.649], [7.043, 3.011, 12.078], [1.618, 2.688, 5.808], [0.97, 7.788, 9.01], [1.49, 6.256, 9.217], [9.538, 10.495, 11.532], [4.386, 8.223, 7.734], [0.333, 0.081, 12.508], [6.209, 0.022, 7.653], [9.83, 0.642, 10.051], [0.701, 8.116, 7.476], [10.209, 9.089, 5.457], [10.388, 4.263, 10.081], [3.11, 3.435, 11.928], [6.171, 10.5, 6.023], [0.667, 1.459, 7.913], [8.267, 6.372, 10.606], [4.584, 4.044, 12.138], [4.142, 7.361, 10.248], [5.818, 1.536, 5.562], [7.659, 10.104, 5.448], [1.819, 3.884, 8.164], [4.148, 8.184, 6.112], [5.887, 1.155, 8.763], [1.2, 8.951, 6.172], [4.926, 4.071, 6.009], [9.696, 1.158, 8.504], [5.078, 9.391, 5.522], [1.146, 5.834, 14.163], [6.143, 4.385, 11.891], [1.77, 10.483, 6.183], [5.759, 2.565, 7.972], [6.434, 9.402, 17.883], [4.244, 2.482, 23.128], [0.244, 9.486, 21.54], [6.578, 4.143, 19.88], [3.678, 2.736, 17.756], [5.286, 9.518, 19.496], [6.91, 7.732, 22.025], [3.212, 8.213, 16.243], [4.246, 5.981, 23.127], [3.101, 0.733, 23.55], [9.358, 7.724, 19.612], [5.543, 7.731, 23.498], [9.371, 0.703, 19.693], [0.246, 5.984, 21.54], [5.494, 9.485, 21.541], [0.966, 2.385, 17.708], [0.291, 4.232, 23.494], [8.02, 2.482, 21.736], [8.022, 5.983, 21.734], [2.546, 4.417, 18.188], [2.65, 4.343, 15.876], [0.028, 0.564, 15.112], [6.49, 5.844, 17.919], [5.169, 6.05, 19.394], [8.986, 5.868, 17.892], [1.552, 9.566, 17.948], [8.35, 4.232, 23.547], [10.424, 6.011, 19.436], [5.491, 2.484, 21.541], [3.102, 7.733, 23.549], [1.418, 0.868, 19.809], [1.355, 7.726, 19.849], [0.241, 2.481, 21.537], [9.495, 2.481, 23.124], [3.099, 4.233, 23.552], [4.082, 0.684, 19.341], [5.541, 4.231, 23.497], [9.498, 9.481, 23.128], [6.636, 0.732, 19.862], [9.495, 5.981, 23.125], [0.294, 0.733, 23.497], [7.861, 4.223, 18.326], [1.659, 4.233, 22.024], [2.772, 9.483, 21.737], [2.54, 0.868, 17.924], [5.494, 5.982, 21.54], [3.778, 5.952, 17.867], [9.029, 9.479, 17.918], [1.342, 4.199, 19.814], [8.352, 0.734, 23.552], [4.246, 9.483, 23.126], [6.909, 0.732, 22.026], [9.297, 4.211, 19.745], [0.028, 9.458, 19.398], [7.876, 7.634, 18.084], [7.178, 0.547, 16.147], [2.769, 2.483, 21.739], [2.773, 5.981, 21.738], [5.097, 2.534, 19.45], [5.542, 0.734, 23.499], [1.658, 0.732, 22.022], [2.508, 7.65, 17.936], [7.477, 7.837, 16.132], [8.021, 9.483, 21.744], [1.66, 7.732, 22.023], [4.059, 7.959, 19.28], [8.352, 7.73, 23.551], [0.293, 7.734, 23.496], [6.908, 4.232, 22.023], [6.33, 2.399, 17.834], [7.909, 0.664, 18.207], [10.394, 2.441, 19.454], [4.318, 0.348, 16.635], [0.999, 7.288, 13.211], [4.043, 4.279, 19.691], [3.725, 9.631, 15.312], [1.225, 6.015, 17.859], [2.307, 1.595, 15.909], [5.725, 1.519, 16.328], [6.586, 7.702, 19.849], [0.598, 1.993, 15.869], [0.399, 8.563, 14.2], [0.284, 3.491, 15.029], [2.46, 10.139, 14.221], [5.454, 6.383, 14.912], [6.638, 9.353, 15.979], [8.874, 2.472, 17.891], [5.129, 2.756, 15.303], [3.53, 2.804, 15.847], [5.348, 9.105, 14.865], [9.477, 4.282, 12.324]]}, "structure_after_r2SCAN": {"cell_angstrom": [10.5, 10.5, 29.0], "elements": "Si O Si O O Si Si O Si O O O O Si O Si O O O O Si O Si O O Si Si Si O O O O Si O O Si O O O Si O O O Si O Si O O O O O O O Si Si O O O O O O O Si Si Si O Si O O Si O O O Hf O O O Hf Hf O Hf O O O O O O O O O O Hf O O O Hf O O O Hf O O O O O Hf O O O Hf O Hf O Hf Hf O Hf O O O O O Hf Hf O Hf Hf O O O Hf O Hf Hf O O Hf O O O Hf O Hf Hf O Al O Al O O Al O Al O O O Ba Al O O Al O Ba", "tags": "0000110001101111111110100001111010101101010011010100110011100000000011001221112122121221222111111121221122212212212212111222111122122112212221111111111111111111111", "positions_angstrom": [[4.75, 7.036, 8.795], [2.42, 5.132, 6.049], [0.911, 1.338, 6.314], [9.968, 1.146, 5.545], [8.35, 0.894, 12.195], [7.331, 5.677, 9.43], [4.015, 5.354, 6.426], [6.361, 6.863, 9.005], [9.177, 10.267, 5.978], [9.992, 7.987, 9.58], [5.611, 0.785, 12.028], [8.077, 5.046, 8.147], [2.342, 3.592, 13.233], [4.234, 0.656, 11.156], [6.436, 4.604, 10.254], [0.795, 10.047, 13.941], [2.532, 4.298, 10.638], [10.202, 6.901, 12.04], [4.533, 0.815, 9.572], [1.978, 8.756, 9.811], [1.361, 4.653, 9.537], [4.184, 5.686, 8.035], [3.041, 8.317, 10.965], [8.884, 2.545, 8.26], [4.571, 6.675, 5.638], [6.017, 2.934, 6.402], [1.333, 4.062, 6.642], [6.993, 1.445, 11.531], [2.442, 7.574, 12.246], [6.815, 5.386, 12.864], [3.694, 9.699, 11.471], [9.097, 10.41, 7.618], [1.553, 4.418, 14.399], [2.568, 8.235, 5.658], [3.261, 1.874, 11.584], [8.727, 3.839, 7.286], [8.702, 9.007, 11.448], [7.039, 1.269, 9.916], [7.56, 3.459, 6.197], [9.267, 7.572, 10.931], [10.188, 4.301, 6.649], [7.02, 2.968, 12.058], [1.618, 2.688, 5.808], [0.97, 7.788, 9.01], [1.476, 6.265, 9.218], [9.47, 10.454, 11.476], [4.386, 8.223, 7.734], [0.296, -0.062, 12.401], [6.209, 0.022, 7.653], [9.804, 0.639, 10.041], [0.701, 8.116, 7.476], [10.209, 9.089, 5.457], [10.468, 4.233, 10.148], [3.177, 3.468, 11.817], [6.171, 10.5, 6.023], [0.667, 1.459, 7.913], [8.272, 6.353, 10.566], [4.609, 4.135, 12.157], [4.15, 7.354, 10.255], [5.818, 1.536, 5.562], [7.659, 10.104, 5.448], [1.819, 3.884, 8.164], [4.148, 8.184, 6.112], [5.887, 1.155, 8.763], [1.2, 8.951, 6.172], [4.926, 4.071, 6.009], [9.696, 1.158, 8.504], [5.078, 9.391, 5.522], [1.14, 5.865, 14.042], [6.18, 4.356, 11.843], [1.77, 10.483, 6.183], [5.759, 2.565, 7.972], [6.511, 9.363, 17.356], [4.283, 2.437, 22.621], [0.283, 9.441, 21.033], [6.651, 4.096, 19.356], [3.777, 2.679, 17.304], [5.367, 9.476, 18.978], [6.949, 7.687, 21.518], [3.349, 8.104, 15.785], [4.286, 5.936, 22.62], [3.14, 0.688, 23.043], [9.424, 7.685, 19.094], [5.582, 7.686, 22.991], [9.416, 0.658, 19.174], [0.285, 5.939, 21.033], [5.534, 9.44, 21.035], [1.094, 2.429, 17.338], [0.33, 4.187, 22.988], [8.059, 2.437, 21.23], [8.062, 5.938, 21.228], [2.629, 4.347, 17.777], [2.701, 4.328, 15.593], [-0.006, 0.554, 14.969], [6.559, 5.8, 17.398], [5.252, 6.004, 18.889], [9.062, 5.822, 17.378], [1.638, 9.517, 17.459], [8.39, 4.188, 23.041], [10.477, 5.966, 18.93], [5.531, 2.439, 21.034], [3.141, 7.688, 23.042], [1.457, 0.805, 19.329], [1.412, 7.686, 19.361], [0.28, 2.436, 21.03], [9.535, 2.436, 22.618], [3.139, 4.188, 23.046], [4.149, 0.629, 18.866], [5.581, 4.186, 22.99], [9.538, 9.437, 22.621], [6.71, 0.683, 19.35], [9.534, 5.936, 22.618], [0.333, 0.689, 22.99], [7.937, 4.181, 17.795], [1.698, 4.188, 21.517], [2.811, 9.438, 21.231], [2.618, 0.825, 17.449], [5.534, 5.937, 21.033], [3.852, 5.902, 17.421], [9.106, 9.434, 17.404], [1.379, 4.167, 19.374], [8.392, 0.69, 23.045], [4.285, 9.438, 22.62], [6.948, 0.688, 21.52], [9.333, 4.173, 19.241], [0.095, 9.422, 18.878], [7.954, 7.59, 17.545], [7.236, 0.502, 15.612], [2.808, 2.438, 21.232], [2.812, 5.937, 21.231], [5.18, 2.474, 18.933], [5.581, 0.689, 22.992], [1.698, 0.687, 21.516], [2.58, 7.59, 17.464], [7.558, 7.794, 15.616], [8.06, 9.438, 21.237], [1.7, 7.688, 21.517], [4.133, 7.929, 18.789], [8.391, 7.685, 23.044], [0.332, 7.689, 22.989], [6.947, 4.188, 21.517], [6.408, 2.319, 17.314], [7.981, 0.615, 17.666], [10.428, 2.403, 18.985], [4.358, 0.303, 16.178], [0.972, 7.328, 13.142], [4.124, 4.224, 19.239], [3.791, 9.566, 14.89], [1.307, 5.953, 17.405], [2.311, 1.622, 15.492], [5.77, 1.456, 15.808], [6.657, 7.663, 19.341], [0.596, 2.024, 15.579], [0.373, 8.529, 14.223], [0.254, 3.534, 14.801], [2.416, 10.103, 14.003], [5.319, 6.392, 14.562], [6.74, 9.305, 15.424], [8.971, 2.429, 17.355], [5.145, 2.696, 14.814], [3.554, 2.789, 15.353], [5.396, 9.082, 14.382], [9.404, 4.38, 12.305]]}, "run_times": ["melt and quench of 2 cells with the learned potential PET-MAD, 64 runs (163 atoms): 2,420 to 5,878 s each on 4 vCPUs (AMD EPYC, Intel Xeon).", "r²SCAN relaxation, 127 runs (163 atoms): 106 to 1,000 s each on 16 vCPUs (AMD EPYC, Intel Xeon).", "HSE06 single point, 4 runs (163 atoms): 404 to 1,352 s each on 16 vCPUs (AMD EPYC, Intel Xeon)."]}